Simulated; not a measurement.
{"formula": "Sr2SnBi2", "space_group": "Immm", "property": "band gap", "method": {"name": "HSE06, without phonons or spin–orbit coupling, but for the values that name the coupling", "program": "dft", "known_error": "In our tests HSE06 closed several narrow gaps, of up to 0.3 eV, and an optical one of 0.75 eV. A zero can also be false where the real crystal has a lower symmetry."}, "values": {"band_gap_eV": 0.0, "band_gap_with_spin_orbit_eV": 0.0}, "structure": {"cell": {"a": 4.606, "b": 7.674, "c": 9.667}, "sites": [["Sr", "4i", 0, 0, 0.2797], ["Sn", "2b", 0, 0.5, 0.5], ["Bi", "4g", 0, 0.2924, 0]], "relaxed_in": "r²SCAN+rVV10", "starting_structure": "a calculated one from the Alexandria database"}, "ground_state": {"method": "r²SCAN+rVV10", "program": "dft", "energy_above_hull_meV_per_atom": 39, "band_gap_eV": 0.0, "band_gap_with_spin_orbit_eV": 0.0, "magnetic_order": "none"}, "notes_on_the_results": {"notes": ["When HSE06 is made self-consistent with spin–orbit coupling, there is still no gap."]}, "run_times": {"this_property": ["HSE06 single point with band energies (5 atoms, 108 k-points, bands at 9 k-points): 18 s on 16 vCPUs (AMD EPYC).", "r²SCAN+SOC single point with band energies (5 atoms, 192 k-points, with a search for the band edges over many further k-points): 11 s on 16 vCPUs (AMD EPYC).", "HSE06+SOC single point with band energies (5 atoms, 108 k-points, bands at 4 k-points): 2.2 min on 16 vCPUs (AMD EPYC).", "r²SCAN single point, 2 runs (5 atoms): 6 s (72 k-points) and 16 s (540 k-points) on 4 vCPUs (AMD EPYC).", "r²SCAN single point with band energies (5 atoms, 288 k-points, bands at 228 k-points): 11 s on 16 vCPUs (AMD EPYC).", "Together these used 47 vCPU-minutes."]}}